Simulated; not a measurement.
{"formula": "Y3Pd12Ag", "space_group": "P4/mmm", "property": "electric field gradients and quadrupole couplings", "method": {"name": "r²SCAN", "program": "dft", "known_error": "In our tests on 74 crystals, 83 quadrupole couplings of various elements lay typically 10% from the measured ones, and within 25% four times in five, though small ones can be far off."}, "caution": "Some of these results are doubtful; see the notes after them.", "structure": {"cell": {"a": 4.075, "c": 16.159}, "sites": [["Y", "1a", 0, 0, 0], ["Y", "2g", 0, 0, 0.255], ["Pd", "1c", 0.5, 0.5, 0], ["Pd", "1d", 0.5, 0.5, 0.5], ["Pd", "2h", 0.5, 0.5, 0.254], ["Pd", "4i", 0, 0.5, 0.1269], ["Pd", "4i", 0, 0.5, 0.3806], ["Ag", "1b", 0, 0, 0.5]], "relaxed_in": "r²SCAN", "starting_structure": "a calculated one from the Alexandria database"}, "values": {"sites": null}, "ground_state": {"method": "r²SCAN", "program": "dft", "energy_above_hull_meV_per_atom": 14, "magnetic_order": "none"}, "notes_on_the_results": {"notes": ["The gradients are for atoms at rest. Vzz is the tensor's principal value of largest size, in 10²¹ V/m², and η its asymmetry. C_Q is the size of eQVzz/h, for ¹⁰⁵Pd, which has spin 5/2 and Q = +660 mb (Stone, IAEA, INDC(NDS)-0833, 2021). A site's number counts its element's sites in the structure's order. None is given as a value, since a gradient at Pd didn't settle.", "At Pd1, Vzz = −10.1 along c and η = 0, so ¹⁰⁵Pd has C_Q = 162 MHz and its highest NQR line at 48.6 MHz.", "The gradient at Pd2 didn't settle, since its Vzz of about +0.03 changes by 0.43 on a coarser mesh of k-points.", "At Pd3, Vzz = −10.7 along c and η = 0, so ¹⁰⁵Pd has C_Q = 171 MHz and its highest NQR line at 51.2 MHz.", "At Pd4, Vzz = −10.3 at right angles to c and η = 0.18, so ¹⁰⁵Pd has C_Q = 164 MHz and its highest NQR line at 48.8 MHz.", "At Pd5, Vzz = −5.58 at right angles to c and η = 0.20, so ¹⁰⁵Pd has C_Q = 89.0 MHz and its highest NQR line at 26.5 MHz.", "By Löwdin's projections, Pd1's d orbitals hold 9.38 electrons, and dxy + dx²−y² − (dxz + dyz)/2 − dz² is −0.01, with z along the axis of Vzz; Pd3's d orbitals hold 9.38 electrons, and dxy + dx²−y² − (dxz + dyz)/2 − dz² is −0.01, with z along the axis of Vzz; Pd4's d orbitals hold 9.39 electrons, and dxy + dx²−y² − (dxz + dyz)/2 − dz² is −0.01, with z along the axis of Vzz. These counts move charge from anions to cations, so they compare only between sites with like neighbours, and to about 0.03 electron. A positive imbalance makes Vzz more positive, but uneven p orbitals, which aren't counted, often outweigh it.", "Vzz at other sites: Y1 +0.29, Y2 −0.31, Ag −0.48.", "At another element's site that isn't called unsure, a coarser mesh of k-points may change the gradient by up to a quarter, or by 0.04 × 10²¹ V/m² where it is small."]}, "run_times": {"this_property": ["r²SCAN single point with electric field gradients (16 atoms, 676 k-points): 21 s on 16 vCPUs (Intel Xeon).", "r²SCAN single point with electric field gradients (16 atoms, 324 k-points): 68 s on 4 vCPUs (Intel Xeon).", "r²SCAN single point (16 atoms, 768 k-points): 53 s on 16 vCPUs (Intel Xeon).", "Together these used 24 vCPU-minutes."]}}